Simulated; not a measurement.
{"material": "amorphous Al₉₁Zr₉ oxynitride with 41% N", "nominal_atomic_percent": {"Al": 39.87, "N": 23.03, "O": 33.15, "Zr": 3.94}, "how_its_cells_were_made": "The learned potential PET-MAD-S 1.6 cooled 6 melts of about 101 atoms (starting temperature 3500 to 4200 K) at 76 to 240 K/ps, with its pressure corrected to DFT's, to 45% of their starting temperature, and then to 300 K in a few ps. VASP, in r²SCAN+rVV10 without spin, then relaxed each glass's atoms and volume at 0 K. Springs kept the hot anions from pairing. So fast a quench leaves more disorder than a real glass has, and the composition may really crystallise or unmix.", "cell": "Number 5 of 6. One cell's values scatter about the glass's.", "atoms_in_the_cell": {"Al": 39, "N": 23, "O": 32, "Zr": 4}, "structure": {"method": "A learned potential's quench, last relaxed in r²SCAN+rVV10 by our DFT code.", "cubic_cell_side_angstrom": 10.344, "positions_angstrom": {"Al": [[4.79, 4.4, 0.3], [2.34, 5.5, 8.36], [8.11, 5.02, 4.06], [9.2, 6.8, 1.91], [4.72, 4.72, 7.93], [5.16, 1.65, 1.98], [1.94, 8.33, 3.95], [5.83, 8.31, 8.58], [4.4, 8.13, 5.69], [4.84, 1.7, 9.07], [2.75, 2.48, 4.16], [10.13, 3.53, 8.26], [8.71, 9.54, 1.79], [3.12, 8.78, 8.65], [1.39, 0.6, 8.98], [10.2, 6.7, 5.01], [6.8, 0.07, 3.57], [6.86, 0.31, 6.7], [9.64, 1.6, 0.01], [7.51, 7.6, 4.18], [5.69, 5.75, 5.44], [6.13, 2.81, 4.28], [1.22, 8.54, 0.84], [8.12, 4.47, 0.32], [2.66, 5.87, 2.22], [0.78, 0.57, 2.82], [0.89, 7.88, 7.09], [8.62, 2.28, 2.46], [1.88, 0.04, 5.75], [9.53, 9.74, 4.97], [6.06, 5.52, 2.39], [4.4, 0.2, 4.16], [0.51, 4.35, 3.24], [3.87, 6.9, 0.24], [2.18, 2.78, 1.12], [0.83, 5.42, 0.33], [2.52, 2.58, 7.21], [5.55, 9.61, 0.82], [2.53, 5.36, 5.51]], "N": [[6.26, 5.06, 7.02], [4.47, 2.08, 3.79], [6.93, 1.82, 2.91], [3.96, 5.54, 9.36], [4.42, 5.84, 1.7], [6.21, 4.65, 4.05], [3.12, 4.3, 7.03], [9.71, 8.27, 0.92], [0.87, 4.73, 9.03], [5.22, 10.06, 2.57], [9.28, 3.5, 3.76], [8.43, 6.4, 5.35], [8.24, 9.22, 3.62], [1.55, 4.4, 1.73], [7.6, 6.46, 2.72], [9.61, 0.81, 1.82], [9.64, 7.65, 7.93], [4.61, 8.48, 9.97], [0.5, 8.42, 5.23], [0.48, 0.75, 4.64], [8.59, 0.43, 6.13], [3.21, 9.32, 4.88], [2.02, 6.9, 0.77]], "O": [[1.89, 4.02, 4.44], [5.97, 7.55, 5.03], [1.12, 1.94, 10.27], [2.01, 1.82, 2.63], [2.76, 1.61, 5.75], [1.75, 9.76, 7.45], [9.45, 5.52, 0.79], [1.04, 6.07, 6.16], [7.14, 7.2, 8.87], [4.52, 8.61, 7.39], [3.97, 2.93, 1.01], [8.79, 2.97, 0.86], [6.49, 4.49, 0.97], [5.38, 3.41, 9.08], [10.23, 6.08, 3.32], [1.5, 9.28, 2.5], [2.05, 9.54, 9.93], [5.92, 10.33, 5.19], [2.26, 7.3, 8.08], [9.96, 0.1, 9.32], [8.11, 4.69, 8.97], [7.01, 9.53, 8.08], [7.33, 9.43, 0.67], [0.76, 2.25, 7.37], [9.14, 3.99, 6.82], [5.94, 1.48, 7.69], [4.0, 6.36, 5.71], [8.87, 2.33, 8.79], [3.14, 1.51, 8.54], [5.33, 0.95, 0.23], [2.38, 6.63, 3.79], [7.23, 2.62, 5.71]], "Zr": [[8.27, 6.13, 7.54], [8.71, 8.84, 9.24], [9.49, 2.18, 5.68], [7.2, 3.2, 7.7]]}}, "density": {"method": "The volume that VASP's r²SCAN+rVV10 gave after the learned potential's quench.", "known_error": "It was 4% from the measured density (root mean square) in 45 oxide glasses and dense films.", "g_per_cm3": 3.38}, "thermal_conductivity": {"method": "Calculated by the harmonic theory of Allen and Feldman, in r²SCAN+rVV10 without spin, by our plane-wave PAW DFT code. That relaxed the cell's atoms again at its volume, to 0.003 eV/Å, and found its force constants by perturbation theory, at 500 eV and Γ. They were interpolated to 4×4×4 wavevectors, with the long-ranged forces of the Born charges. A mode's diffusivity sums its couplings to the others by the heat flux, and we gave that sum's delta function a Gaussian's standard deviation of 1.6 meV, which is four spacings of the lower half of the modes. The modes have Bose–Einstein statistics, and the structure is frozen at every temperature. Anharmonicity, the long free paths of sound waves, any electrons' heat and a film's interfaces are left out.", "known_error": "It usually reads low, and it failed its check on films. For about 55 bulk oxide glasses at room temperature, it gave a median 0.8 of the measured value, and 0.65 to 1.1 for eight in ten. About a quarter of those were measured as diffusivities, which we multiplied by our own heat capacities. For 19 oxide and nitride films the median was 0.8 too, but that range was 0.5 to 1.6, and it predicted the changes between one laboratory's films no better than assuming none. In–Zn and In–Ga–Zn oxides read 0.45 to 0.75, and no oxide of Hf or Zr could be checked. Other temperatures are nearly unchecked, and the cold values can be much lower still, as Si₃N₄'s was at 100 K.", "cautions": ["Some of these results are doubtful; see the notes after them."], "at_300_k_w_per_m_k": 1.42, "along_x_y_and_z_at_300_k_w_per_m_k": [1.45, 1.41, 1.4], "by_temperature_w_per_m_k": {"100 K": 0.536, "150 K": 0.858, "200 K": 1.1, "250 K": 1.29, "300 K": 1.42, "400 K": 1.59, "500 K": 1.68, "600 K": 1.74}, "notes_on_the_results": {"cautions": ["In this cell, halving or doubling the Gaussian changes the value at 100 K by 13%."]}}, "dielectric_response": {"method": "Perturbation theory in r²SCAN+rVV10 by our DFT code, on a shifted 2×2×2 mesh, with the ions' part from the harmonic modes at Γ. One soft mode can dominate that part in a cell.", "known_error": "These weren't themselves checked against measurements. In 356 oxide cells both constants were a median 2% above those of a method in VASP, whose static constant erred by about 25% against measured oxides. That one was 1.6 to 1.8 times too high for five of nine films with much La or Zr, and only 0.4 to 0.6 of the four highest measured constants, those of Nb₂O₅, SrTa₂O₆, LaLuO₃ and a bismuth borate.", "electronic_dielectric_constant": 3.67, "static_dielectric_constant": 10.2, "mean_born_charges_e": {"Al": 2.68, "N": -2.4, "O": -2.09, "Zr": 4.38}}, "notes_on_the_results": {"remarks": ["1 of the 6 melts showed Bragg peaks at first, and ended amorphous only when cooled again, faster."]}, "run_times": ["r²SCAN+rVV10 relaxation, perturbation theory with a field and Allen–Feldman sums in our DFT code (98 atoms): 326 s on 16 vCPUs (AMD EPYC)."]}